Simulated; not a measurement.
{"formula": "ZnSnAs2", "space_group": "I-42d", "property": "sound speeds, the Debye temperature, and rough estimates of the thermal conductivity", "method": {"name": "Christoffel's equation for sound, starting from the crystal as relaxed in OFR2", "program": "VASP 6.6.1", "run_in": "OFR2", "by_quantity": ["Debye temperature, longitudinal speed of sound, transverse speed of sound: OFR2, from the elastic constants"], "in_general": "The elastic constants, from strained cells in the ground state's own method, give the speeds and the Debye temperature. Cahill's model gives the conductivity of a glass, and Slack's formula a rough one for the crystal, with no scattering calculated and the anharmonicity guessed from Poisson's ratio. In our test on 51 measured crystals, with r²SCAN's elastic constants, Slack's was typically off by a factor of 2.6, either way. The ground state's own program gives the stresses. Our own scripts fit the elastic constants to them, and apply the published formulas."}, "structure": {"cell": {"a": 5.824, "c": 11.696}, "sites": [["Zn", "4a", 0, 0, 0], ["Sn", "4b", 0, 0, 0.5], ["As", "8d", 0.2248, 0.25, 0.125]], "relaxed_in": "OFR2", "starting_structure": "a measured one from the Crystallography Open Database"}, "values": {"longitudinal_sound_speed_of_a_polycrystal_in_km/s": 4.4, "shear_sound_speed_of_a_polycrystal_in_km/s": 2.49, "Debye_mean_of_the_sound_speeds_in_km/s": 2.74, "highest_sound_speed_in_any_direction_in_km/s": 4.69, "lowest_sound_speed_in_any_direction_in_km/s": 1.99, "acoustic_impedance_of_a_polycrystal_in_MRayl": 24.6, "Debye_temperature_from_the_elastic_constants_in_K": 280, "least_lattice_thermal_conductivity_at_300_K_by_Cahill's_model_in_W/(m_K)": 0.58, "lattice_thermal_conductivity_at_300_K_by_Slack's_formula_in_W/(m_K)": 5.7}, "notes_on_the_results": {"notes": ["Sound, from the elastic constants by VASP's OFR2: in a polycrystal 4.40 km/s lengthwise and 2.49 in shear, from a bulk modulus of 62.2 GPa, a shear modulus of 34.6 GPa and a density of 5.59 g/cm³. Its acoustic impedance is 24.6 MRayl.", "The three waves' speeds in km/s are 4.08, 2.86 and 2.86 along a; 4.05, 2.86 and 2.86 along c. Over all directions they range from 1.99 to 4.69.", "Debye temperature: 280 K, from a mean speed of 2.74 km/s, which is over the single crystal's directions and weights the slowest waves most.", "Cahill's model gives 0.58 W/(m K) at 300 K for the conductivity that its lattice would have as a glass, which is roughly the least that it could have.", "Slack's formula gives 5.7 W/(m K) at 300 K, for 8 atoms in the primitive cell and a Grüneisen parameter of 1.58, which is only guessed from Poisson's ratio, 0.27. No scattering of phonons was calculated."]}, "run_times": {"this_calculation": ["The learned potential PET-OMat, finite-difference Hessian to precondition DFT's relaxation, 4 runs (8 atoms): 8 to 9 s each on 4 vCPUs (AMD EPYC), summing to 35 s.", "VASP, OFR2 relaxation in a fixed cell for the elastic constants, 4 runs (8 atoms, 12×12×12 k-mesh): from 12 min to 57 min (both of those: 3 steps) on 32 vCPUs, summing to 2.1 h.", "Together these used 67 vCPU-hours."]}}